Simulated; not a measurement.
{"formula": "Hf2TiIn", "space_group": "P4/mmm", "property": "magnetic moments under pressure", "method": {"name": "r²SCAN, from cells of slightly less and more volume with the shape and atoms relaxed, at 0 K", "program": "dft", "known_error": "In our tests of r²SCAN on three strongly magnetic metals, the net moment's fall with pressure was within 12% of the measured one in two of them, but three times too small in YFe₂, and in 29 crystals whose d ln m/d ln V was 1 or more, another meta-GGA found no magnetic order in half, and typically differed by a factor of two in the rest."}, "notes": ["The values leave out spin–orbit coupling."], "caution": "The crystal's structure or ground state is in some doubt; see the notes after the results.", "values": {"log_moment_slope_with_log_volume": 4.73, "hydrostatic_bulk_modulus_GPa": 97.5}, "structure": {"cell": {"a": 4.379, "c": 4.289}, "sites": [["Hf", "2e", 0, 0.5, 0.5], ["Ti", "1a", 0, 0, 0], ["In", "1c", 0.5, 0.5, 0]], "relaxed_in": "r²SCAN", "starting_structure": "a calculated one from the Alexandria database"}, "ground_state": {"method": "r²SCAN", "program": "dft", "energy_above_hull_meV_per_atom": 21, "magnetic_order": "antiferromagnetic"}, "notes_on_the_results": {"notes": ["With 2% less and more volume (steps of 0.02 in ln V), and the shape and atoms relaxed, in the same magnetic order, the pressure changes by +2.00 and −1.90 GPa, which is a bulk modulus of 97.5 GPa. Each 1% of volume changes a by 0.43% and c by 0.13%.", "The integral of the spin density's size, which is 0.49 μB per atom, changes by −10.71% when squeezed and by +8.20% when stretched, so d ln m/d ln V is 4.73.", "The remaining notes are on the crystal's structure and ground state.", "Only some starts reach its moments, and DFT often gives such a metal moments that the real one lacks, so this one's may not be real.", "In its magnetic order, a distortion strains the crystal by up to 0.3%, which is averaged out in the structure that is given."]}, "run_times": {"this_property": ["r²SCAN relaxation in a fixed cell, 6 runs (8 atoms, 512 k-points, spin-polarised, 1 step): 25 to 33 s each on 16 vCPUs (AMD EPYC), summing to 2.9 min."]}}